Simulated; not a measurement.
{"formula": "SeO2", "space_group": "P2_12_12_1", "property": "relaxed structure and formation energy", "method": {"name": "r²SCAN+rVV10", "program": "dft", "known_error": "On crystals of molecules or chains in our tests, it missed measured formation enthalpies by 0.07 eV per atom and volumes by 3% on average. Its competing phases and elements may have used any of our builds. Put on one zero, their energies agreed within 0.13 meV per atom in nine of ten, but about one magnetic run in fifty ended in another state."}, "notes": ["A learned potential took the relaxation's first steps, and DFT finished it. No distortion of lower symmetry was looked for, except any that an order of spins or orbitals brings, so the crystal may be unstable against one.", "The hull is built from a list of measured and predicted phases of these elements, in the same method. Most of those were relaxed by a learned potential and then loosely by DFT, which in a few left the potential's cell as it was.", "A label such as O1 counts that element's sites, in the structure's order.", "The formation energy is relative to trigonal Se and O₂ molecules.", "The gap in r²SCAN+rVV10 is typically 20 to 30% too narrow, by our tests."], "values": {"formation_energy_eV_per_atom": -0.733, "energy_above_hull_meV_per_atom": 20, "cohesive_energy_eV_per_atom": 3.53, "band_gap_eV": 3.81, "gap_is_direct": false, "least_direct_gap_eV": 3.83, "density_g_per_cm3": 4.29, "volume_Å3_per_atom": 14.31, "magnetic_order": "none", "dimensions_of_bonding": 1, "is_polar": false, "nearest_neighbours_Å": {"Se–O": 1.62}, "neighbours": {"Se": "3 O (1 at 1.62, 1 at 1.79 and 1 at 1.86 Å) [SeO₃ trigonal pyramid]", "O1": "1 Se at 1.62 Å", "O2": "2 Se at 1.79 and 1.86 Å (123° apart)"}, "lowest_mixture_of_other_formulas": [{"formula": "Se4O9", "space_group": "R-3", "share_of_atoms": 0.963, "formation_energy_eV_per_atom": -0.577, "structure_is_by_analogy": true}, {"formula": "Se", "share_of_atoms": 0.037}], "energy_above_that_mixture_meV_per_atom": -177}, "measured": ["Measured on SeO2 (selenolite, tetragonal, P42/mbc): density 4.161 g/cm³ (299 K, X-ray diffraction).", "Measured on SeO2 (downeyite, P42/mbc): density 4.161 g/cm³ (X-ray).", "Measured on SeO2 (P42/mbc): formation enthalpy -56.36 kcal/mol (291 K).", "Measured on SeO2 (P42/mbc): formation enthalpy -225.35 kJ/mol (298 K).", "Measured on SeO2 (P42/mbc): formation enthalpy -225.67 kJ/mol (298 K).", "Measured on SeO2 (P42/mbc): volume 14.65 Å³/atom (173 K, diffraction).", "Measured on SeO2 (P42/mbc): volume 14.58 Å³/atom (139 K, diffraction).", "Measured on SeO2 (P42/mbc): volume 14.75 Å³/atom (286 K, diffraction)."], "structure": {"cell": {"a": 4.285, "b": 4.993, "c": 8.026}, "sites": [["Se", "4a", 0.1718, 0.0676, 0.4024], ["O", "4a", 0.1959, 0.1971, 0.2174], ["O", "4a", 0.2203, 0.6386, 0.0334]], "relaxed_in": "r²SCAN+rVV10", "before_relaxation": {"source": "a calculated one from the Alexandria database", "space_group": "P2_12_12_1", "cell": {"a": 4.436, "b": 5.569, "c": 8.12}, "sites": [["Se", "4a", 0.1377, 0.0906, 0.3993], ["O", "4a", 0.1645, 0.2115, 0.2151], ["O", "4a", 0.2492, 0.6497, 0.0387]]}}, "notes_on_the_results": {"notes": ["Through its 3 O, Se shares corners with 2 Se (Se–O–Se 123°).", "The strongest bonds, judged by their lengths, form chains, and the shortest contact between those is Se–O at 2.61 Å.", "The crystal lies 20 meV per atom above another structure of this formula, a measured one (COD 9008418) in space group P4_2/mbc. That structure has a formation energy of −0.753 eV per atom and 14.5 Å³ per atom, and is listed with 24 atoms in its primitive cell. On its own mesh of k-points, that structure's gap is 4.0 eV in r²SCAN+rVV10.", "No moments survive from a start with parallel spins.", "The band gap is indirect, from a point near k = (0.21, 0, 0) to a point near k = (0, 0.27, 0). The least direct gap lies at a point near k = (0, 0.28, 0.08). Here k is in the reciprocal axes of the conventional cell."]}, "run_times": {"relaxation_and_ground_state": ["The learned potential PET-MAD, first guess at the structure, which DFT may not use (12 atoms): 11 s on 4 vCPUs (Intel Xeon).", "r²SCAN+rVV10 single point (12 atoms, 48 k-points, spin-polarised): 16 s on 4 vCPUs (AMD EPYC).", "r²SCAN+rVV10 relaxation (12 atoms, 48 k-points, 10 steps): 38 s on 4 vCPUs (AMD EPYC).", "r²SCAN+rVV10 relaxation (12 atoms, 224 k-points, 2 steps): 11 s on 16 vCPUs (AMD EPYC).", "r²SCAN+rVV10 single point with band energies (12 atoms, 72 k-points, bands at 89 k-points): 14 s on 16 vCPUs (AMD EPYC).", "r²SCAN+rVV10 single point with band energies, 3 runs (12 atoms, 72 k-points): from 10 s (bands at 10 k-points) to 27 s (bands at 55 k-points) on 4 vCPUs (AMD EPYC), summing to 49 s.", "Together these used 14 vCPU-minutes."]}}